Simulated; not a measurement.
{"film": "amorphous InGaZnO₄", "defect": "an oxygen vacancy", "method": "Plane-wave PAW DFT in VASP 6.6.1, with the potentials In_d, Ga_d_GW, Zn, O and H, at 450 eV, in a periodic amorphous cell of about 72 metal atoms, made self-consistent at the one k-point (¼, ¼, ¼). Each run begins with a rough one in PBEsol, which in a charged cell gives a BRMIX warning, as it starts from neutral atoms. Every run is a single point at a structure that r²SCAN relaxed in our DFT code, in a cell that a learned potential had quenched. A defect's structure is a minimum from a search about one site. It needn't be the lowest there, nor its charge the stable one. The cell has one defect for about 100 O, and a uniform background cancels any charge. Its O are matched to the perfect film's by the least movement, which also names any vacant site, and a distance from the defect is from the nearest of that site and its H. r²SCAN and LAK are meta-GGAs, and HSE06 is a screened hybrid. A shift is a core electron's binding energy, as XPS sees it, less its element's mean in the perfect cell. An initial-state shift has no hole, and is that of the depth of r²SCAN's 1s level, for the metals too. A shift with the hole comes from the cost in total energy of taking an electron from one atom's O 1s, In 3d, Ga 2p or Zn 2p shell and out of the cell, while the valence electrons relax, without spin, and the atoms and the other core electrons are held. That cost less the 1s level's depth is set against its mean over eight O, or two atoms of that metal, drawn at random from the perfect cell, and the difference is added to the initial-state shift. A defect's cell is aligned with the perfect one on the levels of the half of the atoms that lie furthest from the defect. The atoms described are any hydroxyl's O, the nearest metal to any H on metal and, where electrons are trapped, the nearby metal or pair of metals whose spheres gain most s electrons in r²SCAN. Beside an H, those must also match the metals that hold the electrons in our DFT code. If that leaves no O or no metal, the most changed one is added, which is that within 4 Å whose 1s level the defect moves most, up or down. In, Ga and Zn count as bonded to O within 2.65, 2.35 and 2.5 Å, and to H within 2.45, 2.2 and 2.25, and H to O within 1.3.", "film's_making": "The film is modelled by 8 cubic, periodic and stoichiometric cells of 168 atoms, with no surface and no hydrogen of their own. A learned potential cooled each from a melt, at 10 K/ps from 1,900 to 700 K, at no pressure. r²SCAN relaxed the cells to zero pressure, though a cube keeps a shear stress of about 1 GPa, and aged them: it put a vacancy (neutral, and +2) or a proton at each O, or a hydride beside each metal atom, relaxed, undid that and relaxed again, and kept any form that was over 0.04 eV lower with no O–O or metal–metal bond. A wider search can still find lower ones. A sputtered or ALD film isn't made so, and its structure may differ.", "known_errors": "An initial-state shift can have the wrong sign beside a defect: in our first 450 or so defects, r²SCAN's hole added 0.4 to 1.0 eV at a hydroxyl, and took 0.3 to 1.0 eV from a metal with trapped electrons, 0.2 ± 0.1 from a hydride's metal and 0.1 ± 0.2 from an O beside a vacancy. Beside a charged defect that was alone, with no free carriers, the shifts would be roughly 0.2 eV higher for each positive charge and lower for each negative one, which can be 100% of them, and that isn't added. The few drawn atoms leave the zero of the shifts with a hole unsure by about 0.04 eV, or 8% of a shift of 0.5 eV. In five defects' cells, a cutoff of 600 eV or four k-points moved r²SCAN's shifts by at most 0.01 eV, or 2% of their mean size. Between gases, such shifts were within about 5% of those of PySCF with all electrons, though each metal had only two or three gases. No larger cell was tried, and no second code has repeated a film.", "lab_check": "Against hydroxyls' measured O 1s shifts in eight crystalline hydroxides and oxyhydroxides, r²SCAN's were 14% (0.16 eV) off on average, mostly too small, which passes our bar of 25%. LAK's and HSE06's were 12% off. In amorphous InGaZnO₄, ZnGa₂O₄ and ZnAl₂O₄, seven separations of O 1s from a metal's line, less the same in that metal's own oxide, were 92% (0.23 eV) off in r²SCAN, which misses that bar, though the sources themselves scatter by 0.1 to 0.3 eV. The shifts of metal–metal bonds in GaSe and InSe had the right sign and were 33% too small, but are too few for a test. No shift at a vacancy or a hydride was checked.", "series": "XPS shifts: oxygen vacancies in amorphous InGaZnO₄", "cell": {"name": "cell 3, site 72", "atoms_with_no_defect": "In24 Ga24 Zn24 O96", "side_Å": 12.92, "film's_density_g/cm³": 5.84}, "charge": "0", "metals_about_the_vacant_site_in_the_perfect_film": "In2GaZn", "atoms_within_4_Å_of_the_defect_or_described_below,_by_their_numbers_in_this_cell,_xyz_in_Å": "the vacant site: 0.00 0.00 0.00; Ga 30: -0.80 1.08 0.34; In 17: 1.37 -0.51 1.42; O 94: -2.05 0.54 -1.05; Zn 63: 0.92 0.48 -2.27; In 15: -2.23 -1.47 -0.62; O 164: -0.39 2.76 -0.22; O 160: -0.62 -2.33 -1.56; O 92: 0.90 -2.57 1.23; O 80: 2.09 -0.91 -1.97; O 139: -2.03 1.52 1.78; Zn 60: -1.94 -0.35 2.46; O 141: -0.04 -0.23 3.19; O 100: 1.89 1.56 2.12; O 165: -2.24 -1.91 1.37; Zn 67: 0.89 -3.15 -0.60; O 124: 2.18 2.01 -1.79; O 82: -0.46 1.28 -3.23; O 88: 3.37 -0.94 0.52; Ga 25: 1.21 3.38 -1.06; Zn 50: 3.59 0.14 -1.25; Ga 35: -2.36 1.12 -2.90; Ga 45: 0.76 1.41 3.61", "about_this_form": ["In r²SCAN this form's highest filled level lies 0.3 to 0.7 eV under the conduction edge. "], "atoms": [{"line": "O 1s of atom 94", "is": "the most changed O within 4 Å", "neighbours_(and_how_many_O_each_metal_has)": "Ga at 1.95 Å (3 O), Ga at 1.96 Å (5 O), In at 2.06 Å (4 O)", "from_the_defect_Å": 2.37, "in_the_perfect_film": "Ga at 1.90 Å (4 O), Ga at 2.00 Å (5 O), In at 2.11 Å (5 O), Zn at 2.25 Å (5 O)", "moved_from_there_Å": 0.39, "initial-state_shift_in_r²SCAN_eV": 0.05, "of_which_the_change_from_the_perfect_film_eV": -0.35, "shift_with_the_hole_eV": {"r²SCAN": -0.19, "LAK": -0.2, "HSE06": -0.19}}, {"line": "Ga 2p of atom 30", "is": "a metal with a share of the trapped electrons", "neighbours": "O at 1.82, 1.95 and 1.95 Å; nearest metal Zn at 2.81 Å", "from_the_defect_Å": 1.39, "in_the_perfect_film": "O at 1.78, 1.84, 1.85 and 1.90 Å; nearest metal Zn at 2.88 Å", "moved_from_there_Å": 0.53, "s_electrons_gained_in_r²SCAN": 0.1, "initial-state_shift_in_r²SCAN_eV": 0.03, "of_which_the_change_from_the_perfect_film_eV": -0.04, "shift_with_the_hole_eV": {"r²SCAN": -0.61, "LAK": -0.65, "HSE06": -0.64}}, {"line": "In 3d of atom 17", "is": "a metal with a share of the trapped electrons", "neighbours": "O at 2.12, 2.23, 2.25, 2.29 and 2.40 Å; nearest metal Ga at 2.90 Å", "from_the_defect_Å": 2.04, "in_the_perfect_film": "O at 2.10, 2.16, 2.17, 2.23, 2.24 and 2.35 Å; nearest metal Zn at 2.97 Å", "moved_from_there_Å": 0.14, "s_electrons_gained_in_r²SCAN": 0.07, "initial-state_shift_in_r²SCAN_eV": 0.06, "of_which_the_change_from_the_perfect_film_eV": 0.21, "shift_with_the_hole_eV": {"r²SCAN": -0.43, "LAK": -0.42, "HSE06": -0.49}}], "other_atoms_within_4_Å": {"columns": "the atom (and its neighbours), its distance from the defect in Å, its initial-state shift in r²SCAN, and the change in that from the perfect film, in eV", "rows": ["Zn 63 (3 O, was 4 O) 2.50 0.60 0.81", "In 15 (4 O, was 5 O) 2.74 -0.28 -0.04", "O 164 (Ga3) 2.80 -0.17 -0.21", "O 160 (InGaZn) 2.87 0.06 -0.01", "O 92 (InGaZn) 2.98 -0.19 -0.04", "O 80 (InZn2) 3.01 -0.39 0.29", "O 139 (GaZn3) 3.10 0.20 -0.26", "Zn 60 (4 O) 3.16 -0.33 -0.12", "O 141 (InGaZn2) 3.20 -0.20 -0.23", "O 100 (In2Ga) 3.25 -0.29 -0.19", "O 165 (In2Zn) 3.25 -0.27 0.02", "Zn 67 (4 O) 3.33 -0.12 0.00", "O 124 (InGaZn2) 3.46 -0.05 0.13", "O 82 (Ga2Zn) 3.51 0.13 0.06", "O 88 (In2Zn2) 3.53 -0.27 -0.03", "Ga 25 (4 O) 3.74 -0.34 -0.08", "Zn 50 (5 O) 3.81 -0.13 0.01", "Ga 35 (5 O) 3.90 0.07 -0.06", "Ga 45 (4 O) 3.95 -0.32 -0.26"]}, "initial-state_shifts_in_r²SCAN_of_the_cell's_95_O": {"mean_change_from_the_perfect_film_of_the_12_within_4_Å_eV": -0.07, "greatest_eV": {"here": 0.91, "at_the_same_sites_in_the_perfect_film": 1.0}, "number_over_+0.8_eV": {"here": 2, "at_the_same_sites_in_the_perfect_film": 2}}, "mean_seconds_for_one_hole_on_16_vCPUs,_with_the_last_two_starting_from_r²SCAN's_orbitals": {"the start in PBEsol": 320, "r²SCAN": 443, "LAK": 507, "HSE06": 2802}, "run_times": ["r²SCAN ground state, with core levels and field gradients, in VASP, 2 runs (167 to 168 atoms): 440 to 1,062 s each on 16 vCPUs (AMD EPYC).", "single points with a core hole in r²SCAN, then LAK, then HSE06, in VASP, 3 runs (167 atoms): 3,762 to 4,331 s each on 16 vCPUs (AMD EPYC, Intel Xeon).", "LAK ground state, with core levels and field gradients, in VASP (167 atoms): 918 s on 16 vCPUs (AMD EPYC).", "HSE06 ground state, with core levels and field gradients, in VASP (167 atoms): 4,223 s on 16 vCPUs (AMD EPYC)."]}